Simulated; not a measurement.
{"formula": "Ba2HgS5", "space_group": "Pnma", "property": "relaxed structure and ground state", "method": {"name": "PBEsol", "program": "dft", "in_general": "The crystal is relaxed with density functional theory in a plane-wave PAW code, using PBEsol, a GGA functional, with spin. DFT starts from a learned potential's guess (PET-MAD or PET-OMat) where that lies near the starting structure, and from the starting structure too where the guess goes far. A few collinear magnetic orders are tried wherever a moment survives, and the relaxation keeps the starting symmetry unless such an order lowers it. All this is at 0 K, for perfectly ordered crystals, without zero-point energy, spin–orbit coupling, a Hubbard U or long-range dispersion forces."}, "values": {"volume_Å3_per_atom": 26.7, "density_g_per_cm3": 4.94, "formation_energy_eV_per_atom": -1.206, "band_gap_eV": 1.6, "least_direct_gap_eV": 1.6, "magnetic_order": "none"}, "structure": {"cell": {"a": 12.059, "b": 8.551, "c": 8.285}, "sites": [["Ba", "8d", 0.188, 0.006, 0.1441], ["Hg", "4c", 0.4911, 0.25, 0.9901], ["S", "4c", 0.179, 0.25, 0.442], ["S", "4c", 0.3044, 0.25, 0.9112], ["S", "4c", 0.4735, 0.25, 0.4341], ["S", "8d", 0.0681, 0.549, 0.8057]], "relaxed_in": "PBEsol", "starting_structure": "a measured one from the Crystallography Open Database", "before_relaxation": {"space_group": "Pnma", "cell": {"a": 12.19, "b": 8.677, "c": 8.371}, "sites": [["Ba", "8d", 0.1895, 0.0067, 0.1435], ["Hg", "4c", 0.491, 0.25, 0.9878], ["S", "4c", 0.177, 0.25, 0.4436], ["S", "4c", 0.3062, 0.25, 0.9091], ["S", "4c", 0.4736, 0.25, 0.4327], ["S", "8d", 0.0674, 0.5513, 0.8046]]}}, "measured": ["Measured at an unlisted temperature: a = 12.190 Å, b = 8.677 Å and c = 8.371 Å (Islam et al., Inorganic Chemistry, 2014; COD 4338118). The relaxed volume is 3.5% smaller. In the measured cell, the relaxed fractional coordinates put every atom within 0.03 Å of its measured place."], "notes_on_the_results": {"notes": ["Relaxed Ba₂HgS₅: space group Pnma, 32 atoms in the primitive cell, 26.70 Å³ per atom, 4.94 g/cm³", "Neighbours: Ba has 9 S at 3.11 to 3.41 Å. Hg has 4 S (1 at 2.33, 1 at 2.34 and 2 at 3.21 Å, the nearest two 178° apart) [HgS₄, with angles of 65, 91 and 178°; 3 more S at 3.66 to 3.68 Å]. S1 has 1 Hg at 2.33 Å and 4 Ba (2 at 3.19 and 2 at 3.23 Å). S2 has 1 Hg at 2.34 Å and 4 Ba (2 at 3.11 and 2 at 3.17 Å). S3 has 2 S at 2.08 Å (111° apart) and 4 Ba (2 at 3.39 and 2 at 3.41 Å). S4 has 1 S at 2.08 Å, 3 Ba (1 at 3.14, 1 at 3.19 and 1 at 3.25 Å) and 1 Hg at 3.21 Å.", "Formation energy: −1.206 eV per atom, from bcc Ba (space group Im-3m), solid Hg (space group R-3m) and orthorhombic S₈ (space group Fddd).", "Magnetism: no moments survive from a start with parallel spins.", "Band gap (PBEsol): 1.60 eV, direct, at a point near k = (0, 0, 0.42). Here k is in the reciprocal axes of the conventional cell."]}, "run_times": {"this_calculation": ["The learned potential PET-MAD, first guess at the structure, which DFT may not use (32 atoms): 11 s on 4 vCPUs (AMD EPYC).", "PBEsol single point (32 atoms, 18 k-points, spin-polarised): 90 s on 4 vCPUs (Intel Xeon).", "PBEsol single point (32 atoms, 75 k-points): 10 s on 16 vCPUs (AMD EPYC).", "PBEsol relaxation (32 atoms, 18 k-points, 7 steps): 14 s on 16 vCPUs (AMD EPYC).", "PBEsol single point with band energies, 2 runs (32 atoms, 18 k-points): 18 s (bands at 48 k-points) and 19 s (bands at 10 k-points) on 16 vCPUs.", "PBEsol single point with band energies (32 atoms, 18 k-points, bands at 7 k-points): 39 s on 4 vCPUs (Intel Xeon).", "Together these used 26 vCPU-minutes."]}}